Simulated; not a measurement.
{"step": "CNH* → NH* + C*", "face": "NiAl(110)", "about": "Part of a network of reactions for the thermal atomic layer deposition of NiAl on itself. The slab was cut from the crystal at rev-vdW-DF2's lattice (a = 2.881 Å), and is 6.2 Å thick, with its lowest 50% of atoms held and Al and Ni outermost. In rev-vdW-DF2 it had the lowest surface energy of 8 endings of 5 low-index faces that aren't polar, each in its smallest cell, at chemical potentials midway between those of the film's equilibria with its two neighbouring solids. In rev-vdW-DF2's tests of this slab with Cl, CO and an adatom, a finer k-mesh than the energies' moved an energy of adsorption by up to 0.02 eV (1.2%), a wider cell (where the site was the same) by 0.01 eV (1.1%), and more held layers by 0.04 eV (2.9%), where the percentages are of those energies' mean size.", "method": "Plane-wave PAW DFT in our DFT code. rev-vdW-DF2 made the structures and vibrations, from starts that learned potentials proposed, and r²SCAN+rVV10, optB88-vdW and RPBE are single points on those structures. optB88-vdW is close kin to rev-vdW-DF2, so their agreement shows little, and RPBE has no dispersion, so it binds large fragments too weakly. A star marks what is adsorbed. Each fragment is alone in its cell on a clean face, where a film that grows is crowded and rough. Energies are electronic, with no zero-point energy unless they say so. The slab is Al32Ni32, with its lowest 32 atoms held, in a cell of 0.94 nm² by 22.5 Å, with a dipole correction. Its k-mesh is 2×2 shifted for structures and 3×3 for energies, which are extrapolated from a Gaussian smearing of 0.2 eV. Each energy had a search for lower electronic states. rev-vdW-DF2's also tested for a magnet, and the other methods have spin only where it found one. Wavenumbers are with the slab held still, so by the reduced mass the stretch of a bond to one of its atoms is too low, by up to about half where that atom is much the lighter. Reactants and products are each at their lowest found, and apart, from runs that aren't among those timed here. Atoms count as bonded within 1.22 times the sum of their covalent radii plus 0.1 Å, and hollows of different stacking aren't told apart.", "search": "The learned potential PET-MAD began 18 scans and 40 guesses with the bonds half made, and refined the lowest, which it also tried at 24 other places. Another learned potential climbed from 32 copies of the lowest tops. DFT tried 1 of the lowest paths, and a lower one may exist. Moves between sites and conformers are taken to be faster than the step. One calculator jumped between all these structures, which is the likely cause of any warning on its trajectory's energy.", "known_errors": ["Against 15 barriers of small molecules on Ru, Rh, Ir and NiAl, derived from measurements (three are those of functionals that match molecular beams, one of them RPBE), the mean absolute error was 0.41 eV (46% of the mean size) in rev-vdW-DF2, 0.50 (55%) in r²SCAN+rVV10, 0.35 (39%) in optB88-vdW and 0.16 (18%) in RPBE. On average rev-vdW-DF2 put the 7 from the gas 0.56 eV (77%) too low, the 5 splittings on the surface 0.29 eV (31%) too low and the 3 recombinations 0.28 eV (22%) too high. In rev-vdW-DF2, 29 differences between them of over 0.2 eV (0.87 on average) were 58% off, and 86% had the right sign. So rev-vdW-DF2 missed our pass mark (0.2 eV and 25%, with differences under 50% off and 85% right in sign). RPBE met it. Trends between faces are barely tested. No measured case had a halogen, a precursor or a large ligand, or was on Mo or a silicide.", "A random 162 steps were searched again on PET-MAD alone, about three times as hard and from another seed. In rev-vdW-DF2 its top was over 0.1 eV lower (about 14% of a typical barrier) in 24, and that much higher in 11. Only 10 of the lower ones were converged saddles that lead to the products, and those were at most 0.5 eV lower.", "As a test of the program alone, VASP made r²SCAN+rVV10 single points on the same structures for 1099 steps of smaller fragments without spin. Its barriers differed from our DFT code's by a mean 0.004 eV (0.6% of their mean size), and by at most 0.03."], "outcome": "The top is a saddle that was converged on DFT's forces, with a negative curvature along its mode. DFT relaxations from its two sides gave the structures before and after it. Those could stop at 0.05 eV/Å, so either may be a shelf and no true minimum.", "top_above_the_reactants_eV": {"rev-vdW-DF2": 1.01, "r²SCAN+rVV10": 1.03, "optB88-vdW": 1.0, "RPBE": 1.07, "range": "0.07 eV, 7% of their mean size (0.03 eV without RPBE)"}, "reaction_energy_eV": {"rev-vdW-DF2": -0.33, "r²SCAN+rVV10": -0.4, "optB88-vdW": -0.42, "RPBE": -0.29, "range": "0.13 eV, 36% of their mean size (0.09 eV without RPBE)", "signs": "agree"}, "rates": {"about": "By transition-state theory, at kT/h over the highest in free energy of the top and the two sides, with no tunnelling, diffusion or count of equivalent paths. Where two fragments meet, a constant is per site, and is to be multiplied by both coverages. The adsorbate's atoms vibrate harmonically on a rigid slab, with imaginary modes and those under 50 cm⁻¹ raised to that, which understates the entropy of what is loosely bound.", "°C": [200, 300, 400], "forward": {"rev-vdW-DF2_zero_point_change_to_the_top_eV": -0.05, "rev-vdW-DF2_prefactor_over_the_top_at_300_°C_per_s": "6.4e+12", "log10_rate_constant_per_s": {"rev-vdW-DF2": [2.5, 4.3, 5.6], "r²SCAN+rVV10": [2.4, 4.2, 5.5], "optB88-vdW": [2.7, 4.5, 5.8], "RPBE": [1.9, 3.9, 5.2], "range": [0.8, 0.6, 0.6], "range_without_RPBE": [0.3, 0.3, 0.3]}}, "backward": {"rev-vdW-DF2_zero_point_change_to_the_top_eV": -0.03, "rev-vdW-DF2_prefactor_over_the_top_at_300_°C_per_s": "8.8e+12", "log10_rate_constant_per_s": {"rev-vdW-DF2": [-1.1, 1.4, 3.2], "r²SCAN+rVV10": [-1.9, 0.7, 2.5], "optB88-vdW": [-1.8, 0.8, 2.6], "RPBE": [-1.3, 1.2, 3.0], "range": [0.8, 0.7, 0.7], "range_without_RPBE": [0.8, 0.7, 0.7]}}}, "in_rev-vdW-DF2": {"apart": {"CNH*": "C to 2 Al and 2 Ni; N to 1 Al and 1 Ni", "C*": "C to 3 Al and 2 Ni", "NH*": "N to 2 Al and 1 Ni"}, "along_the_path": {"before": {"eV_against_the_top_on_the_structures_mesh": -1.04, "parting_C1–N2_Å": 1.36, "bonded": "C to 2 Al and 2 Ni; N to 1 Al and 1 Ni"}, "top": {"eV_against_the_top_on_the_structures_mesh": 0.0, "parting_C1–N2_Å": 1.88, "bonded": "C to 3 Al and 2 Ni; N to 2 Al and 1 Ni"}, "after": {"eV_against_the_top_on_the_structures_mesh": -1.22, "parting_C1–N2_Å": 3.23, "bonded": "C to 3 Al and 2 Ni; N to 2 Al and 1 Ni"}}, "at_the_top": {"bonds_to_the_slab_Å": {"C1–Ni(s)": [1.83, 1.83], "C1–Al(s)": [2.06, 2.23, 2.37], "N2–Al(s)": [1.91, 2.1], "N2–Ni(s)": [2.0]}, "own_bonds_Å": {"N2–H3": 1.03}, "bader_charge_e": -2.38, "bader_charges_e": {"C1": -1.33, "N2": -1.44, "H3": 0.39}, "work_function_eV": {"clean": 4.89, "with_it": 4.49}, "d_band_centre_of_the_bonded_atoms_when_clean_eV": -1.53, "largest_move_of_a_slab_atom_Å": 0.46, "wavenumbers_cm-1": "398i 297 394 422 477 706 808 841 3382", "structure_Å": "C1 0.00 0.00 0.39; N2 0.38 -1.68 1.14; H3 0.21 -1.57 2.14; Al(s) 0.12 -0.03 -1.98; Al(s) -1.61 1.24 0.07; Al(s) 1.87 -1.17 0.04; Ni(s) 1.12 1.37 -0.05; Ni(s) -1.14 -1.34 -0.11; Al(s) 0.12 -3.48 0.07"}}, "run_times": ["a search for a fragment's poses with the learned potential PET-MAD (67 atoms): 118 s on 16 vCPUs (AMD EPYC).", "a search for a step's saddles with the learned potential PET-MAD (67 atoms): 452 s on 16 vCPUs (AMD EPYC).", "rev-vdW-DF2 search for a saddle and its ends in our DFT code, with the learned potential PET-MAD choosing the steps (67 atoms): 372 s on 16 vCPUs (AMD EPYC).", "rev-vdW-DF2 relaxation of a slab in our DFT code (64 atoms): 23 s on 16 vCPUs (AMD EPYC).", "rev-vdW-DF2 single point on a slab in our DFT code, with a search for lower electronic states, 3 runs (64 to 67 atoms): 11 to 211 s each on 16 vCPUs (AMD EPYC).", "r²SCAN+rVV10 single point on a slab in our DFT code, with a search for lower electronic states, 2 runs (64 to 67 atoms): 71 to 103 s each on 16 vCPUs (AMD EPYC).", "optB88-vdW single point on a slab in our DFT code, with a search for lower electronic states, 2 runs (64 to 67 atoms): 18 to 51 s each on 16 vCPUs (AMD EPYC).", "RPBE single point on a slab in our DFT code, with a search for lower electronic states, 2 runs (64 to 67 atoms): 17 to 33 s each on 16 vCPUs (AMD EPYC).", "searches for saddles and their ends with a learned potential, and not DFT (67 atoms): 6 s on one shared H100.", "rev-vdW-DF2 force constants of an adsorbate by finite differences in our DFT code (67 atoms): 184 s on 16 vCPUs (AMD EPYC)."]}